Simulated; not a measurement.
{"formula": "AgPSe3", "space_group": "C2/m", "property": "dielectric response", "method": {"name": "r²SCAN perturbation theory for the field, and r²SCAN+rVV10 finite displacements for the vibrations, at 0 K", "program": "dft", "known_error": "In our tests against measurements, in r²SCAN, electronic permittivities over 5, in transition metals' compounds, were typically 16% too high (12 crystals), and static ones under 20 in those compounds were 13% off (10, mostly measured at room temperature)."}, "notes": ["In our tests on crystals that have gaps under 1.5 eV and no Pb or Bi, the electronic permittivity was up to 40% off.", "The indices and the reflectance, at normal incidence, hold well below the gap and above the vibrations, and the polarisability is by Clausius and Mossotti's relation. A single permittivity is a mean over directions, and the single index and the reflectance follow from the mean electronic permittivity. The principal indices are listed lowest first, and the birefringence is their spread.", "Tensors have x along a and y in the plane of a and b, and a Born tensor is that of the atom at its site's listed position, with a row for each direction of the field. An element's sites are numbered in the structure's order.", "The listed frequencies are harmonic, at Γ and transverse, with each degenerate set given once. Stability away from Γ wasn't calculated.", "The remaining notes are on the crystal's structure and ground state.", "r²SCAN+rVV10 puts Cu's and Ag's filled d levels too high, so such a compound's gap is typically 0.6 to 1.1 eV too narrow, and can close."], "caution": "Some of these results are doubtful; see the notes after them.", "values": {"static_permittivity": 13.3, "electronic_permittivity": 10.2, "ionic_permittivity": 3.06, "refractive_index": 3.2, "principal_refractive_indices": [3.005, 3.025, 3.539], "birefringence": 0.535, "reflectance_below_the_gap": 0.274, "electronic_polarisability_Å3_per_formula_unit": 21.1, "static_permittivity_tensor": [[13.7, 0, 2.1], [0, 11.2, 0], [2.1, 0, 15.0]], "electronic_permittivity_tensor": [[10.1, 0, 1.6], [0, 9.15, 0], [1.6, 0, 11.4]], "born_charges_e": [{"site": "Ag", "mean": 1.36, "tensor": [[1.56, 0, 0.48], [0, 1.34, 0], [0.22, 0, 1.19]]}, {"site": "P", "mean": 2.37, "tensor": [[3.38, 0, 0.11], [0, 0.44, 0], [0.21, 0, 3.29]]}, {"site": "Se1", "mean": -0.41, "tensor": [[-0.81, 0, 0.22], [0, 0.32, 0], [0.09, 0, -0.74]]}, {"site": "Se2", "mean": -1.65, "tensor": [[-1.27, 0, -0.87], [0, -1.34, 0], [-0.19, 0, -2.33]]}, {"site": "Se3", "mean": -1.68, "tensor": [[-2.85, 0, 0.07], [0, -0.77, 0], [-0.32, 0, -1.41]]}], "infrared_active_frequencies_cm-1": [45, 64, 71, 89, 106, 123, 147, 156, 208, 368, 405, 445], "permittivity_that_each_adds": [0.38, 0.16, 0.33, 0.42, 0.5, 0.03, 0.25, 0.17, 0.04, 0.49, 0.0, 0.29], "other_optical_frequencies_cm-1": [29, 49, 56, 62, 95, 103, 116, 138, 149, 149, 169, 222, 304, 432, 466], "highest_polar_longitudinal_frequency_cm-1": 466}, "structure": {"cell": {"a": 12.088, "b": 7.108, "c": 6.92, "beta": 127.87}, "sites": [["Ag", "4g", 0, 0.2142, 0], ["P", "4i", 0.1586, 0, 0.7263], ["Se", "4h", 0, 0.2378, 0.5], ["Se", "4i", 0.2187, 0, 0.0979], ["Se", "4i", 0.3235, 0, 0.6895]], "relaxed_in": "r²SCAN+rVV10", "starting_structure": "a calculated one, made by putting other elements into a structure from the Materials Project or the Crystallography Open Database and relaxing it with the learned potential PET-OMat"}, "ground_state": {"method": "r²SCAN+rVV10", "program": "dft", "energy_above_hull_meV_per_atom": 15, "magnetic_order": "none"}, "notes_on_the_results": {"notes": ["The least direct gap is only 1.17 eV in r²SCAN+rVV10, whose gaps are usually too narrow, so the electronic permittivity and the figures that grow with it may be too large. In our tests r²SCAN's ε∞ was 7% above measurement in GaAs, but 29% in Cu₂O, whose band edge has d states.", "Of the 3.06 that the ions add to the mean permittivity, 0.50 comes from the vibration at 106 cm⁻¹ (kinetic energy 89% Se), 0.49 from that at 368 cm⁻¹ (82% P and 18% Se) and 0.42 from that at 89 cm⁻¹ (51% Se and 45% Ag). The lowest vibration that adds 0.1 or more is at 45 cm⁻¹ (52% Ag and 45% Se), and adds 0.38. The polar vibrations' mean frequency, weighted by what each adds and taken over inverse squares, is 85 cm⁻¹.", "The lowest optical vibration's kinetic energy is 75% Ag and 25% Se, and the highest one's 85% P and 15% Se.", "The structure's symmetry forbids piezoelectricity."]}, "run_times": {"this_property": ["r²SCAN+rVV10 finite-difference Γ-point phonons with their ground state (10 atoms, 105 k-points): 91 s on 16 vCPUs (AMD EPYC).", "r²SCAN DFPT permittivity and Born charges with their ground state (10 atoms, 105 k-points, further k-points of its own for the field's response): 60 s on 16 vCPUs (AMD EPYC).", "Together these used 40 vCPU-minutes."]}}